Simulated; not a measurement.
{"formula": "UAsTe", "space_group": "I4/mmm", "property": "orbital make-up of the electronic states", "method": {"name": "r²SCAN, with Löwdin's projections of the states", "program": "our DFT code", "known_error": "In our tests on 61 crystals, our DFT code and VASP agreed within 0.05 eV on a centre and 1 point on a share nine times in ten, but another choice of orbitals often changes a share by 10 to 60% of itself, and typically moves a centre by 0.1 eV, or by 0.3 for an early metal's d and 0.7 for a metal's p."}, "notes": ["Our DFT code projects the states on free atoms' orbitals, made orthogonal by Löwdin's method, and our own script averages over energy, so counts and shares are approximate.", "A shell's centre is the mean energy of the middle 80% of its filled states, over all its element's atoms, and its marks are the means around their 10% and 90% points. Its count includes its share of the bonds, so a formally empty shell has one too.", "Energies are from the Fermi level, and states are counted down to −12 eV, or −17 for U 6d, As 4s, As 4p, Te 5s and Te 5p. A shell may have gaps between its marks, so its centre is a mean and needn't be a level. Weight in a distant band can pull a mark far out, and the centre too.", "In reality the 5f states of U are much changed by spin–orbit coupling and by correlation, which are left out, so their figures are only a rough guide.", "Densities of states are of both spins, and are converged to about 5%, except beside narrow peaks and in dips. Those at the Fermi level are averaged over about 0.1 eV, so beside a steep edge they take in its tail.", "The rest of the states lies in shells that aren't named, such as most elements' outer s, or in no orbital, as between the atoms. Most metals' empty p shells aren't projected on, so their neighbours' counts and shares take in part of that weight.", "The d shell of U is wide enough to take in part of the neighbours' states, so its weight in the filled states and at the Fermi level can be too high.", "These states are calculated without spin–orbit coupling, which would split Te 5p.", "The remaining notes are on the crystal's structure and ground state.", "A partly filled 5f shell has several states in r²SCAN, and a calculation can end in one that is up to 0.1 eV per atom above the lowest, with another gap and another ranking of the magnetic orders. In our tests, r²SCAN's volumes for metals with moments on uranium ran from 4% too small to 7% too large.", "DFT can miss strong correlation in the 5f bands of uranium, so the real states at the Fermi level may be quite different.", "r²SCAN can give a metal moments that are too large, or that the real one lacks, and can choose the wrong order."], "caution": "The crystal's structure or ground state is in some doubt; see the notes after the results.", "values": {"filled_shells": {"U 6d": {"electrons_per_atom": 2.5, "centre_eV": null, "lower_mark_eV": null, "upper_mark_eV": -1.5}, "U 5f": {"electrons_per_atom": 3.0, "centre_eV": -0.6, "lower_mark_eV": -2.3, "upper_mark_eV": -0.1}, "As 4s": {"electrons_per_atom": 1.6, "centre_eV": -10.77, "lower_mark_eV": -12.3, "upper_mark_eV": -6.8}, "As 4p": {"electrons_per_atom": 3.2, "centre_eV": -3.01, "lower_mark_eV": -5.7, "upper_mark_eV": -1.2}, "Te 5s": {"electrons_per_atom": 1.6, "centre_eV": -11.16, "lower_mark_eV": -11.8, "upper_mark_eV": -9.8}, "Te 5p": {"electrons_per_atom": 4.2, "centre_eV": -2.82, "lower_mark_eV": -4.6, "upper_mark_eV": -1.3}}, "states_at_the_fermi_level_per_eV_per_atom": 0.67, "mean_states_per_eV_per_atom_in_ranges_from_the_fermi_level": {"−1.5 to 0 eV": 0.86, "−0.3 to 0 eV": 1.07, "0 to 0.3 eV": 0.5, "0 to 1.5 eV": 0.95}, "shares_at_the_fermi_level_percent": {"U 5f": 76, "As 4p": 11, "U 6d": 6, "Te 5p": 5, "As 4s": 1, "the rest": 1}, "states_at_the_fermi_level_per_eV_per_atom_of_its_element": {"U 6d": 0.13, "U 5f": 1.54, "As 4s": 0.021, "As 4p": 0.22, "Te 5s": 0.003, "Te 5p": 0.095}}, "structure": {"cell": {"a": 4.17, "c": 17.987}, "sites": [["U", "4e", 0, 0, 0.1213], ["As", "4c", 0, 0.5, 0], ["Te", "4e", 0, 0, 0.3127]], "relaxed_in": "r²SCAN", "starting_structure": "a measured one from the Crystallography Open Database"}, "ground_state": {"method": "r²SCAN", "program": "our DFT code", "energy_above_hull_meV_per_atom": 0, "magnetic_order": "ferromagnetic", "kind_of_order_is_decided_in_this_method": false}, "notes_on_the_results": {"notes": ["Part of U 6d lies far down, among the s bands, which pull its lower mark down to −11.1 eV, and can pull its centre too, which comes out at −3.99 eV, so neither is given as a value.", "Within 1.5 eV of the Fermi level the density of states, per eV and atom and averaged over about 0.1 eV, is highest (1.92) at +1.25 eV. Within 1.5 eV of the Fermi level it is lowest (0.35) at +0.65 eV.", "The remaining notes are on the crystal's structure and ground state.", "Its volume ends 5% larger than in the measured structure from which it began, which is beyond the usual error.", "The ground state's moments on uranium are the spins alone, without the orbital moments that spin–orbit coupling brings. The real moments on uranium, and their order, may be quite different, and in many such metals they vanish.", "The magnetic order is undecided, since an order that lay near or below parallel spins in rougher runs has no final run on this structure."]}, "run_times": {"this_property": ["Our DFT code, r²SCAN single point with density of states (24 atoms, 7×7×7 k-mesh, 13×13×13 k-mesh for the density of states, spin-polarised): 13 min on 16 vCPUs (AMD EPYC)."]}}